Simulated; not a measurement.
{"formula": "HfIrPdGa", "space_group": "F-43m", "property": "relaxed structure and formation energy", "method": {"name": "r²SCAN", "program": "dft", "known_error": "On alloys and other crystals with few anions or none in our tests, it missed measured formation enthalpies by 0.05 eV per atom and volumes by 1.5% on average. Its competing phases and elements may have used any of our builds. Put on one zero, their energies agreed within 0.13 meV per atom in nine of ten, but about one magnetic run in fifty ended in another state."}, "notes": ["A learned potential took the relaxation's first steps, and DFT finished it. No distortion of lower symmetry was looked for, except any that an order of spins or orbitals brings, so the crystal may be unstable against one.", "The values with spin–orbit coupling rest on a further run, with no atom moved. All the others leave it out.", "The hull is built from a list of measured and predicted phases of these elements, in the same method. Most of those were relaxed by a learned potential and then loosely by DFT, which in a few left the potential's cell as it was.", "In our tests the cohesive energies of 22 transition metals missed by 0.4 eV per atom on average, and a compound carries its elements' errors in proportion.", "The states at the Fermi level are averaged over about 0.1 eV.", "Our list of phases has no other structure of this formula, so none was compared."], "values": {"formation_energy_eV_per_atom": -0.785, "energy_above_hull_meV_per_atom": 84, "cohesive_energy_eV_per_atom": 5.89, "band_gap_eV": 0.0, "states_at_fermi_level_per_eV_per_atom": 0.5, "unenhanced_sommerfeld_coefficient_mJ_per_K2_per_mol_of_atoms": 1.17, "density_g_per_cm3": 14.23, "volume_Å3_per_atom": 15.95, "magnetic_order": "none", "formation_energy_with_spin_orbit_eV_per_atom": -0.78, "band_gap_with_spin_orbit_eV": 0.0, "states_at_fermi_level_with_spin_orbit_per_eV_per_atom": 0.5, "dimensions_of_bonding": 3, "is_polar": false, "nearest_neighbours_Å": {"Hf–Ir": 2.75, "Hf–Pd": 2.75, "Ir–Ga": 2.75}, "neighbours": {"Hf": "4 Ir at 2.75 Å, 4 Pd at 2.75 Å and 6 Ga at 3.17 Å", "Ir": "4 Hf at 2.75 Å, 4 Ga at 2.75 Å and 6 Pd at 3.17 Å", "Pd": "4 Hf at 2.75 Å, 4 Ga at 2.75 Å and 6 Ir at 3.17 Å", "Ga": "4 Ir at 2.75 Å, 4 Pd at 2.75 Å and 6 Hf at 3.17 Å"}, "lowest_mixture_of_other_formulas": [{"formula": "HfIrGa", "space_group": "P-62m", "share_of_atoms": 0.462, "formation_energy_eV_per_atom": -0.924, "structure_is_by_analogy": true}, {"formula": "HfPd3", "space_group": "P6_3/mmc", "share_of_atoms": 0.231, "formation_energy_eV_per_atom": -0.881, "structure_is_from": "the Materials Project"}, {"formula": "PdGa", "space_group": "P2_13", "share_of_atoms": 0.154, "formation_energy_eV_per_atom": -0.656, "structure_is_from": "the Materials Project"}, {"formula": "Hf2Ir5Ga", "space_group": "Pbam", "share_of_atoms": 0.154, "formation_energy_eV_per_atom": -0.9, "structure_is_by_analogy": true}], "energy_above_that_mixture_meV_per_atom": 84}, "structure": {"cell": {"a": 6.343}, "sites": [["Hf", "4a", 0, 0, 0], ["Ir", "4c", 0.25, 0.25, 0.25], ["Pd", "4d", 0.75, 0.75, 0.75], ["Ga", "4b", 0.5, 0.5, 0.5]], "relaxed_in": "r²SCAN", "before_relaxation": {"source": "a calculated one from the Alexandria database", "space_group": "F-43m", "cell": {"a": 6.387}, "sites": [["Hf", "4a", 0, 0, 0], ["Ir", "4c", 0.25, 0.25, 0.25], ["Pd", "4d", 0.75, 0.75, 0.75], ["Ga", "4b", 0.5, 0.5, 0.5]]}}, "notes_on_the_results": {"notes": ["The formation energy is relative to hcp Hf, fcc Ir, fcc Pd (ferromagnetic in r²SCAN, unlike the real metal; the moments lower that metal by about 10 meV per Pd atom) and α-Ga.", "No lower state came from starting with parallel or opposed spins."]}, "run_times": {"relaxation_and_ground_state": ["The learned potential PET-MAD, first guess at the structure, which DFT may not use (4 atoms): 12 s on 4 vCPUs (AMD EPYC).", "r²SCAN single point, 12 runs: from 7 s (4 atoms, 8×8×8 k-mesh, light settings) to 36 s (8 atoms, 256 k-points, spin-polarised, light settings) on 4 vCPUs (Intel Xeon), summing to 3.4 min.", "r²SCAN relaxation, 2 runs (4 atoms, 4 steps): 10 s (9×9×9 k-mesh) and 32 s (15×15×15 k-mesh) on 4 vCPUs (Intel Xeon).", "r²SCAN single point with band energies (4 atoms, 9×9×9 k-mesh, bands at 132 k-points): 23 s on 4 vCPUs (Intel Xeon).", "r²SCAN single point with density of states (4 atoms, 13×13×13 k-mesh): 22 s on 4 vCPUs (Intel Xeon).", "r²SCAN+SOC single point with density of states (4 atoms, 13×13×13 k-mesh): 27 s on 16 vCPUs (Intel Xeon).", "Together these used 27 vCPU-minutes."]}}